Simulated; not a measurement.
{"material": "Sr(111) on TiAl-ended Ti₃AlN(001) (antiperovskite structure)", "family": "metal films on conducting carbides and nitrides", "design": {"metal": "Sr(111)", "substrate": "Ti3AlN(001):TiAl"}, "interface": "Sr(111) on TiAl-ended Ti₃AlN(001) (antiperovskite structure)", "metal_structure": "fcc", "model": "A clean film on a clean face, at 0 K. It is strained to a common cell with at least six of its atoms to a layer, and never to a smaller one or a multiple of that, even where the two lattices match, so it usually meets the face at many different sites. The work of adhesion is the work to part them, or twice the metal's surface energy if that is less. The contact angle follows from it by the Young–Dupré equation.", "method": "r²SCAN+rVV10 with PAW at 450 eV, in the DFT code. The learned potential PET-MAD searched for the face's reconstruction and the film's placing, and DFT relaxed the lowest that it found, with the ceramic's lower half held and the film's outer layers rigid. There is no dipole correction. Each material's crystal and surface energy, and an insulator's band edges, were calculated once beforehand, and aren't among this design's timed runs.", "check_against_measurements": {"summary": "The work of adhesion was compared with published wetting, mostly read at second hand (Samsonov 1980, Xiao 1996, Nicholas 1998, Frage 2002, and others). Nearly all is of liquid drops, whose works were divided by 0.78, the median ratio of the liquids' measured tensions to the calculated surface energies. Only six pairs on these crystals were scored, too few for a verdict. Changes between Ag, Cu, Co and Ni on TiN were 0.89 J/m² off, against 1.68 for predicting none. The one change of substrate was 2.7 J/m² off, against a single doubtful angle for Co on ZrN, so the least change is supported only for a change of metal. On TiN and TiC, Ag, Cu, Co and Sn came out 0.5 to 1.2 J/m² too high. Pairs that reacted in the laboratory or were disputed were left out, though some are allowed here, such as Co on TiC. The angle was not scored, and the height is unchecked. Those six are all on the rock salt structure. Two that were found later, Cu on Mo₂C and Ag on Ti₂SnC, were missed by 0.1 and 0.2 J/m². The second was calculated to wet fully, so its value is just twice silver's surface energy. The other structures are unchecked, as are films of Sb, Bi and compounds.", "properties": {"work of adhesion": {"bar": "missed, with an error in a change of 1.30 J/m² where at most 0.45 was allowed, on 4 independent changes where 8 were needed", "least_change_taken_as_resolved": "1.5 J/m²"}}}, "known_limit": "The work to part is the strained film's, while the metal's surface energy is the unstrained one. The contact angle, the cap on the work of adhesion and any interface energy therefore mix the two, and may be biased where the strain changes the film's area by over 5%, as it does in this cell. The size of that bias wasn't calculated.", "warnings": ["This face's ending names its highest atoms, or an ionic crystal's highest cation, which needn't make up its whole outer plane.", "To fit the cell, the film is strained by over 7% in one direction, far more than a thick film would hold. The work to part is that strained film's, while the metal's surface energy, which sets the contact angle and caps the work of adhesion, is the unstrained one."], "work_of_adhesion_J_per_m2": 0.86, "work_to_part_J_per_m2": 1.45, "work_to_part_before_sides_relax_J_per_m2": 1.52, "work_to_part_by_PET_MAD_J_per_m2": 1.21, "given_back_as_sides_relax_J_per_m2": {"film": 0.04, "ceramic": 0.03}, "contact_angle_degrees": 0, "metal_surface_energy_J_per_m2": 0.43, "ceramic_surface_energy_mean_of_both_faces_J_per_m2": 2.02, "first_layer_above_highest_ceramic_atom_angstrom": 2.93, "first_layer_to_nearest_ceramic_atom": {"Sr–Ti": {"least_angstrom": 3.27, "mean_angstrom": 3.56, "film_atoms": 9, "film_atoms_near_the_least": 4, "near_means_within_angstrom": 0.35}, "Sr–Al": {"least_angstrom": 3.21, "mean_angstrom": 3.39, "film_atoms": 9, "film_atoms_near_the_least": 9, "near_means_within_angstrom": 0.35}, "Sr–N": {"least_angstrom": 5.15, "mean_angstrom": 5.37, "film_atoms": 9, "film_atoms_near_the_least": 8, "near_means_within_angstrom": 0.35}}, "in_the_top_angstrom_of_a_cell_of_the_bare_face": "1 Ti and 1 Al", "area_angstrom2": 134.8, "film_principal_strains": [0.0418, -0.0977], "angle_as_laid_between_film_shortest_in_plane_bond_and_face_shortest_repeat_degrees": 18.4, "k_mesh": [3, 2, 1], "crystals": ["Ti₃AlN is indexed in Pm-3m, with a = 4.105 Å, as DFT relaxed it. It started from the Materials Project's entry mp-10675, which PET-MAD relaxed first."], "structure_relaxed_by_PET_MAD": {"cell_angstrom": [[-8.209, 8.209, 0.0], [-4.105, -12.314, 0.0], [0.0, 0.0, 30.883]], "elements": ["Ti", "Ti", "Ti", "Ti", "Ti", "Ti", "Ti", "Ti", "Al", "Al", "Al", "Al", "Al", "Al", "Al", "Al", "Ti", "Ti", "Ti", "Ti", "Ti", "Ti", "Ti", "Ti", "Ti", "Ti", "Ti", "Ti", "Ti", "Ti", "Ti", "Ti", "N", "N", "N", "N", "N", "N", "N", "N", "Ti", "Ti", "Ti", "Ti", "Ti", "Ti", "Ti", "Ti", "Al", "Al", "Al", "Al", "Al", "Al", "Al", "Al", "Ti", "Ti", "Ti", "Ti", "Ti", "Ti", "Ti", "Ti", "Ti", "Ti", "Ti", "Ti", "Ti", "Ti", "Ti", "Ti", "N", "N", "N", "N", "N", "N", "N", "N", "Sr", "Sr", "Sr", "Sr", "Sr", "Sr", "Sr", "Sr", "Sr", "Sr", "Sr", "Sr", "Sr", "Sr", "Sr", "Sr", "Sr", "Sr", "Sr", "Sr", "Sr", "Sr", "Sr", "Sr", "Sr", "Sr", "Sr", "Sr", "Sr", "Sr", "Sr", "Sr", "Sr", "Sr", "Sr", "Sr"], "positions_angstrom": [[-6.223, -6.086, 11.756], [-6.206, -2.105, 11.84], [-6.153, 2.061, 11.868], [-10.194, -2.114, 11.755], [-2.102, -6.204, 11.799], [-2.046, -2.045, 11.868], [-1.998, 2.11, 11.792], [-6.1, 6.216, 11.838], [-8.206, -4.103, 11.608], [-8.265, 0.001, 11.815], [-8.17, 4.143, 11.879], [-4.1, -8.209, 11.782], [-4.104, -4.163, 11.807], [-4.134, -0.03, 11.885], [-4.042, 4.11, 11.803], [-8.207, 8.272, 11.804], [-6.133, -4.102, 9.731], [-6.15, 0.002, 9.817], [-6.16, 4.101, 9.812], [-10.26, 0.01, 9.758], [-2.04, -4.097, 9.809], [-2.062, -0.009, 9.808], [-6.153, -8.219, 9.757], [-10.282, -4.108, 9.73], [-8.215, -6.18, 9.728], [-8.208, -2.031, 9.73], [-8.204, 2.061, 9.808], [-4.117, -10.262, 9.754], [-4.097, -6.16, 9.757], [-4.104, -2.049, 9.815], [-4.116, 2.039, 9.806], [-8.215, 6.15, 9.81], [-6.153, -6.163, 9.746], [-6.153, -2.048, 9.786], [-6.159, 2.052, 9.796], [-10.267, -2.048, 9.746], [-2.042, -6.146, 9.763], [-2.054, -2.053, 9.795], [-2.065, 2.041, 9.76], [-6.163, 6.152, 9.784], [-6.157, -6.157, 7.698], [-6.157, -2.052, 7.698], [-6.157, 2.052, 7.698], [-10.262, -2.052, 7.698], [-2.052, -6.157, 7.698], [-2.052, -2.052, 7.698], [-2.052, 2.052, 7.698], [-6.157, 6.157, 7.698], [-8.209, -4.105, 7.698], [-8.209, 0.0, 7.698], [-8.209, 4.105, 7.698], [-4.105, -8.209, 7.698], [-4.105, -4.105, 7.698], [-4.105, 0.0, 7.698], [-4.105, 4.105, 7.698], [0.0, 0.0, 7.698], [-6.157, -4.104, 5.819], [-6.157, 0.0, 5.819], [-6.157, 4.105, 5.819], [-10.262, 0.0, 5.819], [-2.052, -4.104, 5.819], [-2.052, 0.0, 5.819], [-6.157, -8.209, 5.819], [-10.262, -4.104, 5.819], [-8.209, -6.157, 5.82], [-8.209, -2.052, 5.82], [-8.209, 2.052, 5.82], [-4.104, -10.262, 5.82], [-4.104, -6.157, 5.82], [-4.104, -2.052, 5.82], [-4.104, 2.052, 5.82], [-8.209, 6.157, 5.82], [-6.156, -6.157, 5.5], [-6.156, -2.052, 5.5], [-6.156, 2.053, 5.5], [-10.261, -2.052, 5.5], [-10.261, 2.053, 5.5], [-2.052, -2.052, 5.5], [-6.156, -10.261, 5.5], [-10.261, -6.157, 5.5], [-17.674, -10.988, 14.797], [-15.145, -2.849, 14.84], [-23.3, -5.379, 14.805], [-16.402, -6.83, 14.804], [-20.485, 2.762, 14.807], [-20.485, -8.18, 14.811], [-21.717, -1.219, 14.844], [-17.754, 0.045, 14.816], [-19.116, -4.101, 14.808], [-19.824, -11.536, 18.371], [-17.098, -3.349, 18.408], [-17.114, -14.286, 18.367], [-18.466, -7.446, 18.376], [-14.361, -6.089, 18.364], [-22.585, -8.809, 18.373], [-15.722, -10.179, 18.362], [-19.811, -0.601, 18.413], [-21.216, -4.713, 18.369], [-18.194, 0.932, 21.881], [-19.563, -3.173, 21.881], [-15.458, -1.805, 21.881], [-20.931, -7.278, 21.881], [-16.826, -5.909, 21.881], [-12.722, -4.541, 21.881], [-18.194, -10.014, 21.881], [-14.09, -8.646, 21.881], [-15.458, -12.75, 21.881], [-17.738, -12.294, 25.383], [-15.002, -4.085, 25.383], [-23.211, -6.822, 25.383], [-16.37, -8.19, 25.383], [-20.475, 1.388, 25.383], [-20.475, -9.558, 25.383], [-21.843, -2.717, 25.383], [-17.738, -1.349, 25.383], [-19.107, -5.453, 25.383]]}, "structure_relaxed_by_DFT": {"cell_angstrom": [[-8.209, 8.209, 0.0], [-4.105, -12.314, 0.0], [0.0, 0.0, 30.883]], "elements": ["Ti", "Ti", "Ti", "Ti", "Ti", "Ti", "Ti", "Ti", "Al", "Al", "Al", "Al", "Al", "Al", "Al", "Al", "Ti", "Ti", "Ti", "Ti", "Ti", "Ti", "Ti", "Ti", "Ti", "Ti", "Ti", "Ti", "Ti", "Ti", "Ti", "Ti", "N", "N", "N", "N", "N", "N", "N", "N", "Ti", "Ti", "Ti", "Ti", "Ti", "Ti", "Ti", "Ti", "Al", "Al", "Al", "Al", "Al", "Al", "Al", "Al", "Ti", "Ti", "Ti", "Ti", "Ti", "Ti", "Ti", "Ti", "Ti", "Ti", "Ti", "Ti", "Ti", "Ti", "Ti", "Ti", "N", "N", "N", "N", "N", "N", "N", "N", "Sr", "Sr", "Sr", "Sr", "Sr", "Sr", "Sr", "Sr", "Sr", "Sr", "Sr", "Sr", "Sr", "Sr", "Sr", "Sr", "Sr", "Sr", "Sr", "Sr", "Sr", "Sr", "Sr", "Sr", "Sr", "Sr", "Sr", "Sr", "Sr", "Sr", "Sr", "Sr", "Sr", "Sr", "Sr", "Sr"], "positions_angstrom": [[-6.232, -6.092, 11.719], [-6.219, -2.116, 11.798], [-6.154, 2.057, 11.822], [-10.194, -2.122, 11.717], [-2.12, -6.226, 11.764], [-2.049, -2.046, 11.823], [-1.982, 2.127, 11.764], [-6.09, 6.21, 11.793], [-8.212, -4.107, 11.602], [-8.278, -0.011, 11.776], [-8.175, 4.136, 11.861], [-4.1, -8.21, 11.758], [-4.118, -4.178, 11.768], [-4.138, -0.028, 11.865], [-4.037, 4.112, 11.767], [-8.199, 8.28, 11.769], [-6.145, -4.103, 9.687], [-6.159, 0.0, 9.774], [-6.156, 4.102, 9.766], [-10.262, 0.007, 9.712], [-2.041, -4.098, 9.754], [-2.064, -0.007, 9.755], [-6.155, -8.217, 9.712], [-10.276, -4.108, 9.687], [-8.213, -6.169, 9.687], [-8.207, -2.041, 9.689], [-8.202, 2.062, 9.755], [-4.112, -10.26, 9.711], [-4.097, -6.158, 9.712], [-4.105, -2.054, 9.776], [-4.113, 2.042, 9.752], [-8.212, 6.16, 9.776], [-6.153, -6.162, 9.732], [-6.156, -2.052, 9.765], [-6.158, 2.051, 9.771], [-10.266, -2.048, 9.731], [-2.04, -6.146, 9.75], [-2.054, -2.053, 9.772], [-2.065, 2.04, 9.75], [-6.16, 6.154, 9.764], [-6.157, -6.157, 7.698], [-6.157, -2.052, 7.698], [-6.157, 2.052, 7.698], [-10.262, -2.052, 7.698], [-2.052, -6.157, 7.698], [-2.052, -2.052, 7.698], [-2.052, 2.052, 7.698], [-6.157, 6.157, 7.698], [-8.209, -4.105, 7.698], [-8.209, 0.0, 7.698], [-8.209, 4.105, 7.698], [-4.105, -8.209, 7.698], [-4.105, -4.105, 7.698], [-4.105, 0.0, 7.698], [-4.105, 4.105, 7.698], [0.0, 0.0, 7.698], [-6.157, -4.104, 5.819], [-6.157, 0.0, 5.819], [-6.157, 4.105, 5.819], [-10.262, 0.0, 5.819], [-2.052, -4.104, 5.819], [-2.052, 0.0, 5.819], [-6.157, -8.209, 5.819], [-10.262, -4.104, 5.819], [-8.209, -6.157, 5.82], [-8.209, -2.052, 5.82], [-8.209, 2.052, 5.82], [-4.104, -10.262, 5.82], [-4.104, -6.157, 5.82], [-4.104, -2.052, 5.82], [-4.104, 2.052, 5.82], [-8.209, 6.157, 5.82], [-6.156, -6.157, 5.5], [-6.156, -2.052, 5.5], [-6.156, 2.053, 5.5], [-10.261, -2.052, 5.5], [-10.261, 2.053, 5.5], [-2.052, -2.052, 5.5], [-6.156, -10.261, 5.5], [-10.261, -6.157, 5.5], [-17.677, -11.023, 14.767], [-15.149, -2.919, 14.837], [-23.295, -5.392, 14.777], [-16.408, -6.859, 14.769], [-20.473, 2.722, 14.764], [-20.488, -8.211, 14.817], [-21.714, -1.23, 14.838], [-17.741, 0.004, 14.794], [-19.116, -4.128, 14.777], [-19.82, -11.525, 18.383], [-17.121, -3.334, 18.415], [-17.117, -14.28, 18.349], [-18.457, -7.429, 18.388], [-14.367, -6.067, 18.334], [-22.59, -8.811, 18.38], [-15.722, -10.179, 18.348], [-19.822, -0.589, 18.423], [-21.222, -4.716, 18.375], [-18.193, 0.942, 21.899], [-19.562, -3.162, 21.899], [-15.457, -1.794, 21.899], [-20.93, -7.267, 21.899], [-16.825, -5.899, 21.899], [-12.72, -4.53, 21.899], [-18.193, -10.003, 21.899], [-14.089, -8.635, 21.899], [-15.457, -12.74, 21.899], [-17.737, -12.284, 25.401], [-15.001, -4.074, 25.401], [-23.21, -6.811, 25.401], [-16.369, -8.179, 25.401], [-20.474, 1.398, 25.401], [-20.474, -9.547, 25.401], [-21.842, -2.706, 25.401], [-17.737, -1.338, 25.401], [-19.106, -5.443, 25.401]]}, "work_of_adhesion_is_capped": "The calculated work to part is larger than the metal's own work of cohesion, so the work of adhesion is the latter. The work to part is the interface's, and a margin of under about 0.1 J/m² doesn't settle which would break first.", "run_times": ["search of a film's placings with PET-MAD (116 atoms): 96 s on 16 vCPUs (Intel Xeon).", "r²SCAN+rVV10 relaxation of a slab, 5 runs (36 to 116 atoms): 36 to 240 s each on 16 vCPUs (AMD EPYC, Intel Xeon)."]}